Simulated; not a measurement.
{"formula": "La2GaSbO7", "space_group": "Imma", "property": "large polarons", "method": {"name": "r²SCAN, by Fröhlich's model and Feynman's solution of it, from the band masses, the Born charges and the vibrations at Γ", "program": "dft", "known_error": "In our tests on six simple semiconductors and halides, the electrons' coupling lay within 20% of the value that follows from measurements in five (listed by Devreese, arXiv:cond-mat/0004497) and was half of it in CuCl (whose measured phonon we took from memory), and holes, edges of d or f bands and compounds of Pb, Bi or Po weren't tested."}, "notes": ["Spin–orbit coupling is left out. Where an edge is made of the levels of Sb, other than s levels, it can change that carrier's mass severalfold, and the other values change with the mass.", "Masses are in electron masses, at the polar phonons' energy from each band edge, and α is the Fröhlich coupling. The model leaves out short-range forces, which can trap a carrier whatever its α.", "Here k is in the reciprocal vectors of the cell that is given.", "The remaining notes are on the crystal's structure and ground state.", "The gap in r²SCAN is typically 20 to 30% too narrow, by our tests."], "structure": {"cell": {"a": 7.402, "b": 7.509, "c": 10.539}, "sites": [["La", "4a", 0, 0, 0], ["La", "4c", 0.25, 0.25, 0.25], ["Ga", "4d", 0.25, 0.25, 0.75], ["Sb", "4b", 0, 0, 0.5], ["O", "4e", 0, 0.25, 0.1258], ["O", "4e", 0, 0.25, 0.4267], ["O", "4e", 0, 0.25, 0.8265], ["O", "16j", 0.1969, 0.045, 0.6244]], "relaxed_in": "r²SCAN", "starting_structure": "a guess, made by putting other elements into another crystal's structure, and relaxing or resizing it with learned potentials"}, "values": {"electron_frohlich_coupling": 1.73, "electron_polaron_binding_meV": 106, "electron_polaron_mass_m_e": 0.51, "hole_frohlich_coupling": null, "hole_polaron_binding_meV": null, "hole_polaron_mass_m_e": null, "mean_longitudinal_polar_phonon_meV": 60}, "ground_state": {"method": "r²SCAN", "program": "dft", "energy_above_hull_meV_per_atom": 22, "magnetic_order": "none"}, "notes_on_the_results": {"notes": ["ε∞ is 4.27 and ε₀ is 19.2, and 1/ε∞ − 1/ε₀, as a mean over directions, is 0.182. The longitudinal polar modes that screen most lie between 29 and 84 meV.", "Electrons, at Γ: the conductivity mass is 0.37, and α uses ⟨√m⟩² = 0.37. Summed over the polar modes, α is 1.73, and with a mean phonon of 60 meV the length √(ħ/2mω) is 13.2 Å. The polaron is bound by 106 meV, and its mass is 0.51.", "Holes, at a point near k = (0.58, 0, 0): the conductivity mass is 4.4, and α uses ⟨√m⟩² = 5.5. Summed over the polar modes, α is 6.64, and with a mean phonon of 60 meV the length √(ħ/2mω) is 3.4 Å. The polaron is bound by 457 meV, and its mass is 100. With the band's anisotropy, the coupling is taken to add to the polaron's mass as α = 7.60 would in a round band. By direction and band, the masses run from about 3.1 to 16 or more, so one mass stands for them only roughly. The polaron's binding and mass are unsure, since so strongly coupled a carrier may well trap itself and hop, which a large polaron's model doesn't describe. None of these numbers for the holes counts as a value, since in r²SCAN another valley at Γ, or a flat stretch of the band, lies within 0.05 eV of their edge, and the model leaves that out."]}, "run_times": {"this_property": ["r²SCAN DFPT Γ-point phonons, permittivity and Born charges with their ground state (22 atoms, 72 k-points, further k-points of its own for the field's response): 3.3 min on 16 vCPUs (Intel Xeon).", "r²SCAN single point with band energies, 2 runs (22 atoms, 3×3×3 k-mesh): 10 s (bands at 56 k-points) and 27 s (bands at 99 k-points) on 16 vCPUs (Intel Xeon).", "r²SCAN single point with band energies, 3 runs (22 atoms, 3×3×3 k-mesh): from 16 s (bands at 1 k-point) to 22 s (bands at 4 k-points) on 4 vCPUs (Intel Xeon), summing to 57 s.", "Together these used 67 vCPU-minutes."]}}